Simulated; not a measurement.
{"material": "amorphous Ag₆Te₈₇Se₇", "family": "selector and phase-change alloys", "design": {"base": "Te", "second": "Ag", "second_percent": 6, "third": "Se", "third_percent": 7, "fourth": null, "fourth_percent": 0}, "nominal_atomic_percent": {"Ag": 6.0, "Se": 7.0, "Te": 87.0}, "method": "One cell of this glass, which learned potentials quenched from the melt and DFT then relaxed. One cell's values scatter about the glass's. The melts were cooled under a load, which was chosen to bring six trial glasses near their measured densities. So fast a quench leaves more disorder than a real glass has, and the composition may really crystallise or unmix. VASP then calculated the cells in r²SCAN+rVV10 at one k-point, without spin. A cell counts as relaxed if no force is over 0.15 eV/Å. A learned potential proposes how the ions follow a strain or a field, and directions in which it slides are pinned. That can leave one cell's modulus a fifth too high. The moduli are Voigt's averages, an upper bound. Neighbours are counted within 0.4 Å of the sum of their covalent radii but not across four-membered rings, and their means are over the atoms. The mean bond length averages each kind of bond's median. The formation energy is from the elements' crystals and molecules, whose runs had their own cutoff and k-meshes, with no correction. The electrons' responses are plain r²SCAN's. The spectrum is of independent electrons on a finer mesh, with the empty bands raised by HSE06's shift. Tauc's line is fitted where α is 100,000 to 400,000 per cm. The index is at 1550 nm, from that spectrum alone. The index leaves out the defects' absorption, below the Tauc gap or under 0.25 eV in r²SCAN. A nearly gapless cell's index can be a fifth from the others'.", "check_against_measurements": {"summary": "Against measurements on chalcogenide films and glasses, this method's mean error, and its root-mean-square error in a change, were: density 3% low and 4% (32 cases, and 1 with no value); Young's modulus 14% low and 20% (32 cases); index 7% high and 11% (18 cases); dielectric constant κ 4% high and 24% (8 cases, and 2 with no value); Tauc gap 22% low and 29% (27 cases). Over amorphous materials of all sorts, they were 1% high and 2% for 50 bond lengths, and 1% high and 13% for 53 coordination numbers. Between like materials the Tauc gap did no better than predicting no change. There were too few cases to judge dielectric constant κ. No formation energy or thermal conductivity was compared.", "properties": {"density": {"bar": "met", "least_change_taken_as_resolved": "10%"}, "Young's modulus": {"bar": "missed, with an error in a change of 20%, against a bar of 13% and 44% for predicting no change", "least_change_taken_as_resolved": "22%"}, "refractive index": {"bar": "missed, with an error in a change of 11%, against a bar of 3.5% and 22% for predicting no change", "least_change_taken_as_resolved": "13%"}, "mean bond length": {"bar": "missed, with an error in a change of 2.7% among films, against a bar of 2% and 22% for predicting no change", "least_change_taken_as_resolved": "4%"}, "mean coordination number": {"bar": "missed, with an error in a change of 13% (15% among films), against a bar of 10% and 69% for predicting no change", "least_change_taken_as_resolved": "17%"}}, "failed": {"Tauc gap, between like materials": "an error in a change of 29%, against a bar of 9% and 24% for predicting no change"}}, "atoms_in_the_cell": {"Ag": 6, "Se": 7, "Te": 87}, "density_g_per_cm3": 5.947, "youngs_modulus_gpa": 21.613, "mean_coordination": 2.64, "mean_bond_length_angstrom": 2.843, "formation_energy_ev_per_atom": 0.103, "refractive_index": 4.884, "bulk_modulus_gpa": 18.663, "shear_modulus_gpa": 8.268, "hse06_gap_between_levels_at_gamma_ev": 0.314, "failures": ["It gave no response to a field. Its gap in r²SCAN is under 0.25 eV, which is too narrow for a finite field."], "structure_from_the_learned_potential": {"cubic_cell_side_angstrom": 14.799, "positions_angstrom": {"Ag": [[8.617, 0.216, 13.736], [11.784, 6.387, 6.609], [14.312, 0.618, 6.583], [3.057, 7.03, 3.733], [7.052, 6.468, 13.645], [4.995, 12.095, 13.938]], "Se": [[7.536, 6.944, 10.979], [13.785, 8.146, 14.365], [9.141, 9.528, 7.606], [2.906, 1.195, 11.623], [5.34, 5.48, 2.667], [2.109, 0.462, 3.755], [9.573, 6.268, 14.637]], "Te": [[14.177, 8.974, 3.782], [10.254, 4.109, 12.928], [8.777, 12.271, 12.669], [0.458, 8.084, 10.591], [0.878, 13.456, 12.298], [5.329, 7.699, 5.715], [13.267, 1.077, 13.67], [7.66, 6.096, 5.303], [5.569, 0.191, 2.054], [2.162, 9.397, 4.87], [10.887, 1.187, 12.013], [8.427, 12.957, 5.922], [12.406, 2.797, 9.46], [0.972, 8.549, 7.269], [11.497, 12.048, 13.071], [5.979, 9.114, 13.634], [8.743, 0.766, 9.827], [0.709, 9.304, 1.113], [12.54, 12.299, 4.112], [10.041, 8.855, 4.172], [0.028, 12.727, 6.212], [1.53, 5.55, 1.756], [4.039, 11.979, 7.347], [11.166, 2.878, 4.727], [11.958, 14.098, 0.678], [13.935, 11.706, 0.929], [9.074, 3.693, 8.402], [5.922, 4.332, 0.27], [13.458, 11.264, 9.4], [11.955, 13.431, 10.359], [13.19, 4.846, 13.141], [6.402, 1.42, 7.106], [3.805, 14.402, 9.545], [7.784, 9.545, 11.376], [2.448, 11.306, 13.21], [6.77, 0.987, 11.773], [7.352, 3.738, 12.358], [5.279, 13.22, 5.097], [8.901, 14.732, 3.509], [4.448, 8.319, 1.489], [13.912, 3.065, 5.272], [3.946, 3.582, 11.282], [10.16, 8.544, 13.665], [10.788, 5.558, 4.119], [13.665, 4.63, 7.624], [6.363, 10.409, 7.908], [1.414, 13.317, 0.516], [6.41, 11.001, 3.887], [4.219, 7.155, 8.15], [11.116, 12.449, 6.6], [11.773, 0.309, 7.823], [1.644, 1.603, 8.146], [12.724, 0.292, 3.387], [11.746, 9.015, 2.019], [4.169, 7.856, 11.679], [9.171, 6.427, 7.675], [6.279, 3.892, 8.382], [9.658, 1.571, 1.093], [8.275, 3.854, 1.857], [3.956, 0.445, 14.592], [4.542, 3.478, 4.238], [7.437, 2.511, 4.579], [8.318, 10.033, 0.559], [2.851, 10.173, 10.505], [13.654, 9.694, 12.198], [4.269, 10.994, 2.05], [3.755, 1.126, 5.949], [7.567, 12.763, 8.921], [1.687, 12.758, 4.029], [13.585, 5.788, 2.476], [5.682, 12.817, 11.133], [0.148, 1.952, 10.567], [2.121, 4.768, 5.279], [2.938, 4.539, 7.972], [1.518, 4.71, 12.127], [13.226, 6.104, 10.431], [13.042, 8.85, 6.577], [12.951, 3.539, 0.971], [2.592, 2.821, 0.601], [2.64, 6.61, 13.895], [10.081, 12.283, 2.525], [7.08, 13.251, 0.485], [0.405, 1.774, 2.068], [10.51, 9.409, 9.705], [7.829, 8.108, 2.584], [1.121, 12.619, 9.523], [10.272, 6.7, 10.713]]}}, "structure_relaxed_by_dft": {"cubic_cell_side_angstrom": 15.088, "positions_angstrom": {"Ag": [[7.997, 0.905, 14.367], [12.026, 6.501, 6.549], [14.465, 0.609, 6.653], [3.299, 7.017, 3.566], [7.282, 6.401, 13.648], [5.203, 12.222, 14.04]], "Se": [[7.772, 6.994, 11.143], [14.04, 8.373, 14.612], [9.231, 9.596, 7.935], [2.955, 1.242, 11.817], [5.361, 5.464, 2.937], [2.123, 0.259, 3.97], [9.663, 6.527, 14.93]], "Te": [[14.295, 9.171, 3.819], [10.996, 4.222, 13.334], [8.963, 12.288, 12.954], [0.427, 8.364, 10.818], [0.937, 13.662, 12.561], [5.508, 8.017, 5.914], [13.633, 0.941, 14.145], [7.688, 6.332, 5.445], [5.426, 14.936, 2.061], [2.077, 9.216, 4.763], [11.371, 1.4, 12.521], [8.704, 12.965, 6.166], [12.707, 2.748, 9.655], [0.958, 8.586, 7.238], [11.7, 12.405, 13.339], [6.281, 9.391, 13.906], [8.949, 0.688, 10.275], [0.582, 9.606, 1.125], [12.885, 12.508, 4.322], [9.95, 8.594, 4.15], [15.015, 13.002, 6.375], [1.516, 5.932, 1.413], [4.059, 12.004, 7.314], [11.612, 2.83, 4.441], [12.081, 14.431, 0.983], [14.143, 12.013, 1.012], [9.51, 3.786, 8.174], [6.139, 4.394, 0.155], [13.647, 11.54, 9.688], [12.104, 13.632, 10.687], [13.689, 4.989, 13.132], [6.379, 1.535, 7.413], [3.535, 15.048, 9.626], [8.184, 9.652, 11.698], [2.53, 11.593, 13.575], [6.735, 0.781, 11.89], [7.839, 3.416, 13.159], [5.52, 13.339, 5.332], [9.047, 14.915, 3.824], [4.375, 8.597, 1.416], [14.244, 3.097, 5.407], [4.12, 3.576, 11.44], [10.356, 8.604, 13.837], [11.278, 5.574, 4.001], [13.81, 4.66, 7.735], [6.292, 10.695, 8.364], [1.393, 13.69, 0.543], [6.678, 11.218, 3.943], [4.217, 7.251, 8.19], [11.36, 12.681, 6.886], [12.0, 0.304, 8.019], [1.526, 1.665, 8.301], [13.163, 0.143, 3.595], [11.773, 9.53, 2.302], [4.558, 8.284, 11.858], [9.43, 6.57, 7.707], [6.828, 3.92, 8.786], [9.598, 1.702, 1.398], [8.12, 3.977, 2.161], [3.803, 0.532, 15.004], [4.508, 3.216, 4.03], [7.236, 2.371, 4.9], [8.658, 10.294, 0.563], [2.903, 10.418, 10.849], [13.895, 9.919, 12.511], [4.515, 11.273, 2.093], [3.651, 0.999, 6.026], [7.584, 13.095, 9.127], [1.84, 12.851, 4.401], [13.769, 6.0, 2.304], [5.632, 13.22, 11.253], [0.09, 1.999, 10.786], [2.29, 4.827, 5.19], [3.101, 4.631, 7.821], [2.057, 5.381, 11.779], [13.476, 6.317, 10.526], [13.303, 8.977, 6.656], [13.367, 3.569, 0.858], [2.563, 3.178, 0.549], [2.886, 6.953, 14.011], [10.316, 12.568, 2.767], [7.166, 13.614, 0.317], [0.412, 2.173, 2.038], [10.782, 9.443, 9.873], [7.827, 8.279, 2.327], [1.087, 12.819, 9.807], [10.452, 6.698, 10.924]]}}, "run_times": ["melt and quench on the learned potential PET-MAD-S 1.6 (with VASP's single points, to correct its pressure), 6 runs (100 atoms): 3,601 to 6,275 s each on 4 vCPUs (AMD EPYC, Intel Xeon).", "r²SCAN+rVV10 relaxation in VASP, 6 runs (100 atoms): 1,071 to 4,260 s each on 16 vCPUs (AMD EPYC, Intel Xeon).", "a step, with no result, 4 runs: 69 to 152 s each on 16 vCPUs (AMD EPYC, Intel Xeon).", "r²SCAN+rVV10 elastic constants in VASP, 6 runs (100 atoms): 1,348 to 2,783 s each on 16 vCPUs (AMD EPYC, Intel Xeon).", "HSE06 levels in VASP, 4 runs (100 atoms): 230 to 407 s each on 16 vCPUs (AMD EPYC, Intel Xeon).", "r²SCAN optical spectrum in VASP, 4 runs (100 atoms): 455 to 1,159 s each on 16 vCPUs (AMD EPYC, Intel Xeon)."]}